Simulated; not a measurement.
{"material": "amorphous Zn₀.₆Ti₀.₄O₁.₄ on 4H-SiC", "family": "amorphous insulators on GaN and silicon carbide", "design": {"channel": "4H-SiC", "host": "Zn", "guest": "Ti", "share": 0.4, "nitrogen": 0}, "what": "one periodic stack of amorphous Zn₀.₆Ti₀.₄O₁.₄ and 4H-SiC(0001), with two interfaces", "formula": "Ti18Zn27C120H24O75Si120", "method": "Quenched from the melt with the learned potential PET-MAD, and partly relaxed in r²SCAN with the channel's inner planes held. The barriers use this stack's line-up, HSE06 edges for the channel, and dielectric-dependent PBE0 edges for the vibrating glass. The channel is two mirrored halves, whose backs are capped with hydrogen and face each other across a gap.", "check_against_measurements": {"summary": "Barriers for holes were compared with 18 photoemission values from three groups, mostly of simple oxides on GaN. A change of insulator within one group's values was 0.63 eV off, against 1.03 eV for predicting no change, but among the metal oxides alone it was hardly better than predicting no change. Barriers for electrons failed the same check (1.6 eV off, no better than no change), and oxynitrides, the interface's own dipole and the other properties are unchecked.", "properties": {"barrier for holes": {"bar": "missed, with an error in a change of 0.63 eV, where 0.5 was allowed and predicting no change gives 1.03", "least_change_taken_as_resolved": "0.65 eV"}}, "failed": {"barrier for electrons": "an error in a change of 1.63 eV, against a bar of 0.50 and 1.60 for predicting no change"}}, "known_limit": "Against 12 measured cases on GaN and SiC, ten of this method's conduction edges were within about 0.8 eV, as often high as low. MgO's was about 3 eV too low, and that of an oxide of Al and Ti 1.5 eV too high. So a change in the barrier for electrons between insulators was no better than predicting none.", "caveats": ["By our own rule, a cell is partly crystallised if its cations' strongest Bragg peak is over half a perfect crystal's. Glassy ones have 0.15 to 0.4 of it, and some lie between.", "The hybrid's gaps of these glasses can miss those of real films by about 2 eV either way. Silica's is 9.9 eV against a measured 8.9 (Afanas'ev and Stesmans, 2000), and MgO's barriers on GaN are 2.3 eV for holes and 0.1 for electrons, against a measured 1.2 and 2.8 (Supardan and colleagues, 2019)."], "quench_ps": 14.1, "partly_crystallised": false, "strongest_bragg_peak_of_the_cations": 0.223, "barriers_ev": {"electrons": -0.18, "holes": 1.844}, "r2scan_gap_at_one_k_point_ev": 1.892, "largest_force_left_ev_angstrom": 0.077, "structure_from_learned_potential": {"lattice_angstrom": [[9.228, 5.328, 0.0], [-9.228, 5.328, 0.0], [0.0, 0.0, 45.089]], "sites_fractional": [["Si", 0.0001, 0.5019, 0.6076], ["Si", 0.1668, 0.8363, 0.6087], ["Si", 0.0006, 0.0033, 0.6091], ["Si", 0.1662, 0.3321, 0.6082], ["Si", 0.3327, 0.6678, 0.608], ["Si", 0.333, 0.1674, 0.6084], ["Si", 0.5016, 0.5039, 0.6082], ["Si", 0.6675, 0.8338, 0.6071], ["Si", 0.5024, 0.0019, 0.6077], ["Si", 0.6658, 0.3344, 0.6076], ["Si", 0.8311, 0.6684, 0.6072], ["Si", 0.8318, 0.168, 0.6078], ["C", 0.1667, 0.6696, 0.5941], ["C", 0.3343, 0.0014, 0.5944], ["C", 0.1667, 0.1667, 0.5943], ["C", 0.3329, 0.5003, 0.5944], ["C", 0.5003, 0.8341, 0.5941], ["C", 0.4989, 0.3349, 0.5944], ["C", 0.6661, 0.6677, 0.593], ["C", 0.8345, 0.002, 0.5942], ["C", 0.6668, 0.1687, 0.5934], ["C", 0.8329, 0.5018, 0.594], ["C", 0.9996, 0.8357, 0.5947], ["C", 0.0003, 0.3343, 0.5942], ["Si", 0.1667, 0.6674, 0.5522], ["Si", 0.3334, 0.0002, 0.5523], ["Si", 0.1665, 0.1665, 0.5522], ["Si", 0.3332, 0.4999, 0.5523], ["Si", 0.4998, 0.8333, 0.5521], ["Si", 0.4995, 0.3335, 0.5522], ["Si", 0.6664, 0.6666, 0.5516], ["Si", 0.8338, 0.0004, 0.5522], ["Si", 0.6666, 0.167, 0.5519], ["Si", 0.8332, 0.5003, 0.552], ["Si", 1.0, 0.8339, 0.5524], ["Si", 0.0001, 0.3334, 0.5522], ["C", 0.1667, 0.5, 0.5381], ["C", 0.3333, 0.8333, 0.5381], ["C", 0.1667, 1.0, 0.5381], ["C", 0.3333, 0.3333, 0.5381], ["C", 0.5, 0.6667, 0.5381], ["C", 0.5, 0.1667, 0.5381], ["C", 0.6667, 0.5, 0.5381], ["C", 0.8333, 0.8333, 0.5381], ["C", 0.6667, 1.0, 0.5381], ["C", 0.8333, 0.3333, 0.5381], ["C", 0.0, 0.6667, 0.5381], ["C", 0.0, 0.1667, 0.5381], ["Si", 0.1667, 0.5, 0.4961], ["Si", 0.3333, 0.8333, 0.4961], ["Si", 0.1667, 1.0, 0.4961], ["Si", 0.3333, 0.3333, 0.4961], ["Si", 0.5, 0.6667, 0.4961], ["Si", 0.5, 0.1667, 0.4961], ["Si", 0.6667, 0.5, 0.4961], ["Si", 0.8333, 0.8333, 0.4961], ["Si", 0.6667, 1.0, 0.4961], ["Si", 0.8333, 0.3333, 0.4961], ["Si", 0.0, 0.6667, 0.4961], ["Si", 0.0, 0.1667, 0.4961], ["C", 0.1667, 0.6667, 0.4821], ["C", 0.3333, 0.0, 0.4821], ["C", 0.1667, 0.1667, 0.4821], ["C", 0.3333, 0.5, 0.4821], ["C", 0.5, 0.8333, 0.4821], ["C", 0.5, 0.3333, 0.4821], ["C", 0.6667, 0.6667, 0.4821], ["C", 0.8333, 0.0, 0.4821], ["C", 0.6667, 0.1667, 0.4821], ["C", 0.8333, 0.5, 0.4821], ["C", 0.0, 0.8333, 0.4821], ["C", 0.0, 0.3333, 0.4821], ["Si", 0.1667, 0.6667, 0.4402], ["Si", 0.3333, 0.0, 0.4402], ["Si", 0.1667, 0.1667, 0.4402], ["Si", 0.3333, 0.5, 0.4402], ["Si", 0.5, 0.8333, 0.4402], ["Si", 0.5, 0.3333, 0.4402], ["Si", 0.6667, 0.6667, 0.4402], ["Si", 0.8333, 0.0, 0.4402], ["Si", 0.6667, 0.1667, 0.4402], ["Si", 0.8333, 0.5, 0.4402], ["Si", 0.0, 0.8333, 0.4402], ["Si", 0.0, 0.3333, 0.4402], ["C", 1.0, 0.5, 0.4264], ["C", 0.1667, 0.8333, 0.4264], ["C", 0.0, 0.0, 0.4264], ["C", 0.1667, 0.3333, 0.4264], ["C", 0.3333, 0.6667, 0.4264], ["C", 0.3333, 0.1667, 0.4264], ["C", 0.5, 0.5, 0.4264], ["C", 0.6667, 0.8333, 0.4264], ["C", 0.5, 1.0, 0.4264], ["C", 0.6667, 0.3333, 0.4264], ["C", 0.8333, 0.6667, 0.4264], ["C", 0.8333, 0.1667, 0.4264], ["Si", 1.0, 0.5, 0.3844], ["Si", 0.1667, 0.8333, 0.3844], ["Si", 0.0, 0.0, 0.3844], ["Si", 0.1667, 0.3333, 0.3844], ["Si", 0.3333, 0.6667, 0.3844], ["Si", 0.3333, 0.1667, 0.3844], ["Si", 0.5, 0.5, 0.3844], ["Si", 0.6667, 0.8333, 0.3844], ["Si", 0.5, 1.0, 0.3844], ["Si", 0.6667, 0.3333, 0.3844], ["Si", 0.8333, 0.6667, 0.3844], ["Si", 0.8333, 0.1667, 0.3844], ["C", 0.1667, 0.6667, 0.3704], ["C", 0.3333, 0.0, 0.3704], ["C", 0.1667, 0.1667, 0.3704], ["C", 0.3333, 0.5, 0.3704], ["C", 0.5, 0.8333, 0.3704], ["C", 0.5, 0.3333, 0.3704], ["C", 0.6667, 0.6667, 0.3704], ["C", 0.8333, 0.0, 0.3704], ["C", 0.6667, 0.1667, 0.3704], ["C", 0.8333, 0.5, 0.3704], ["C", 0.0, 0.8333, 0.3704], ["C", 0.0, 0.3333, 0.3704], ["H", 0.1667, 0.6667, 0.3467], ["H", 0.3333, 0.0, 0.3467], ["H", 0.1667, 0.1667, 0.3467], ["H", 0.3333, 0.5, 0.3467], ["H", 0.5, 0.8333, 0.3467], ["H", 0.5, 0.3333, 0.3467], ["H", 0.6667, 0.6667, 0.3467], ["H", 0.8333, 0.0, 0.3467], ["H", 0.6667, 0.1667, 0.3467], ["H", 0.8333, 0.5, 0.3467], ["H", 0.0, 0.8333, 0.3467], ["H", 0.0, 0.3333, 0.3467], ["Si", 0.9986, 0.5004, 0.0011], ["Si", 0.1687, 0.8374, 0.9997], ["Si", 0.0042, 0.0083, 0.9986], ["Si", 0.1704, 0.3381, 0.0002], ["Si", 0.3352, 0.6681, 0.0006], ["Si", 0.3314, 0.1702, 0.9993], ["Si", 0.4992, 0.503, 0.0007], ["Si", 0.6694, 0.8356, 0.9998], ["Si", 0.5003, 0.0049, 0.9999], ["Si", 0.6712, 0.3399, 0.9997], ["Si", 0.8353, 0.6688, 0.0003], ["Si", 0.8299, 0.1651, 0.0003], ["C", 0.1673, 0.6691, 0.0136], ["C", 0.3334, 0.0036, 0.0136], ["C", 0.1683, 0.1714, 0.0141], ["C", 0.334, 0.5026, 0.015], ["C", 0.5018, 0.837, 0.0133], ["C", 0.5012, 0.3359, 0.0132], ["C", 0.6679, 0.6688, 0.0139], ["C", 0.8349, 0.0015, 0.0138], ["C", 0.6669, 0.1706, 0.0142], ["C", 0.835, 0.5032, 0.0147], ["C", 0.002, 0.8385, 0.0128], ["C", 0.9999, 0.3333, 0.0133], ["Si", 0.1668, 0.6673, 0.0558], ["Si", 0.3333, 0.0007, 0.0556], ["Si", 0.1669, 0.1674, 0.0558], ["Si", 0.3334, 0.5002, 0.0563], ["Si", 0.5005, 0.8341, 0.0555], ["Si", 0.5001, 0.3335, 0.0555], ["Si", 0.6668, 0.6671, 0.0558], ["Si", 0.8338, 0.0001, 0.0556], ["Si", 0.6666, 0.1674, 0.0558], ["Si", 0.8333, 0.5003, 0.0562], ["Si", 0.0005, 0.8346, 0.0553], ["Si", 1.0, 0.333, 0.0557], ["C", 0.1667, 0.5, 0.0697], ["C", 0.3333, 0.8333, 0.0697], ["C", 0.1667, 1.0, 0.0697], ["C", 0.3333, 0.3333, 0.0697], ["C", 0.5, 0.6667, 0.0697], ["C", 0.5, 0.1667, 0.0697], ["C", 0.6667, 0.5, 0.0697], ["C", 0.8333, 0.8333, 0.0697], ["C", 0.6667, 1.0, 0.0697], ["C", 0.8333, 0.3333, 0.0697], ["C", 0.0, 0.6667, 0.0697], ["C", 0.0, 0.1667, 0.0697], ["Si", 0.1667, 0.5, 0.1117], ["Si", 0.3333, 0.8333, 0.1117], ["Si", 0.1667, 1.0, 0.1117], ["Si", 0.3333, 0.3333, 0.1117], ["Si", 0.5, 0.6667, 0.1117], ["Si", 0.5, 0.1667, 0.1117], ["Si", 0.6667, 0.5, 0.1117], ["Si", 0.8333, 0.8333, 0.1117], ["Si", 0.6667, 1.0, 0.1117], ["Si", 0.8333, 0.3333, 0.1117], ["Si", 0.0, 0.6667, 0.1117], ["Si", 0.0, 0.1667, 0.1117], ["C", 0.1667, 0.6667, 0.1257], ["C", 0.3333, 0.0, 0.1257], ["C", 0.1667, 0.1667, 0.1257], ["C", 0.3333, 0.5, 0.1257], ["C", 0.5, 0.8333, 0.1257], ["C", 0.5, 0.3333, 0.1257], ["C", 0.6667, 0.6667, 0.1257], ["C", 0.8333, 0.0, 0.1257], ["C", 0.6667, 0.1667, 0.1257], ["C", 0.8333, 0.5, 0.1257], ["C", 0.0, 0.8333, 0.1257], ["C", 0.0, 0.3333, 0.1257], ["Si", 0.1667, 0.6667, 0.1675], ["Si", 0.3333, 0.0, 0.1675], ["Si", 0.1667, 0.1667, 0.1675], ["Si", 0.3333, 0.5, 0.1675], ["Si", 0.5, 0.8333, 0.1675], ["Si", 0.5, 0.3333, 0.1675], ["Si", 0.6667, 0.6667, 0.1675], ["Si", 0.8333, 0.0, 0.1675], ["Si", 0.6667, 0.1667, 0.1675], ["Si", 0.8333, 0.5, 0.1675], ["Si", 0.0, 0.8333, 0.1675], ["Si", 0.0, 0.3333, 0.1675], ["C", 1.0, 0.5, 0.1814], ["C", 0.1667, 0.8333, 0.1814], ["C", 0.0, 0.0, 0.1814], ["C", 0.1667, 0.3333, 0.1814], ["C", 0.3333, 0.6667, 0.1814], ["C", 0.3333, 0.1667, 0.1814], ["C", 0.5, 0.5, 0.1814], ["C", 0.6667, 0.8333, 0.1814], ["C", 0.5, 1.0, 0.1814], ["C", 0.6667, 0.3333, 0.1814], ["C", 0.8333, 0.6667, 0.1814], ["C", 0.8333, 0.1667, 0.1814], ["Si", 1.0, 0.5, 0.2234], ["Si", 0.1667, 0.8333, 0.2234], ["Si", 0.0, 0.0, 0.2234], ["Si", 0.1667, 0.3333, 0.2234], ["Si", 0.3333, 0.6667, 0.2234], ["Si", 0.3333, 0.1667, 0.2234], ["Si", 0.5, 0.5, 0.2234], ["Si", 0.6667, 0.8333, 0.2234], ["Si", 0.5, 1.0, 0.2234], ["Si", 0.6667, 0.3333, 0.2234], ["Si", 0.8333, 0.6667, 0.2234], ["Si", 0.8333, 0.1667, 0.2234], ["C", 0.1667, 0.6667, 0.2374], ["C", 0.3333, 0.0, 0.2374], ["C", 0.1667, 0.1667, 0.2374], ["C", 0.3333, 0.5, 0.2374], ["C", 0.5, 0.8333, 0.2374], ["C", 0.5, 0.3333, 0.2374], ["C", 0.6667, 0.6667, 0.2374], ["C", 0.8333, 0.0, 0.2374], ["C", 0.6667, 0.1667, 0.2374], ["C", 0.8333, 0.5, 0.2374], ["C", 0.0, 0.8333, 0.2374], ["C", 0.0, 0.3333, 0.2374], ["H", 0.1667, 0.6667, 0.2611], ["H", 0.3333, 0.0, 0.2611], ["H", 0.1667, 0.1667, 0.2611], ["H", 0.3333, 0.5, 0.2611], ["H", 0.5, 0.8333, 0.2611], ["H", 0.5, 0.3333, 0.2611], ["H", 0.6667, 0.6667, 0.2611], ["H", 0.8333, 0.0, 0.2611], ["H", 0.6667, 0.1667, 0.2611], ["H", 0.8333, 0.5, 0.2611], ["H", 0.0, 0.8333, 0.2611], ["H", 0.0, 0.3333, 0.2611], ["O", 0.3607, 0.7789, 0.8008], ["Zn", 0.8166, 0.998, 0.6691], ["Zn", 0.4835, 0.0143, 0.7258], ["Zn", 0.4964, 0.3309, 0.6692], ["Zn", 0.7548, 0.8059, 0.7895], ["O", 0.6561, 0.5261, 0.6931], ["O", 0.2333, 0.2677, 0.7602], ["O", 0.3348, 0.3542, 0.9148], ["Zn", 0.667, 0.6728, 0.9418], ["O", 0.5003, 0.1519, 0.6908], ["O", 0.1624, 0.3248, 0.6447], ["Ti", 0.9389, 0.8883, 0.7318], ["O", 0.4849, 0.3361, 0.7992], ["O", 0.6812, 0.1836, 0.8594], ["Zn", 0.0456, 0.4569, 0.8888], ["Ti", 0.6645, 0.1617, 0.6718], ["Ti", 0.8683, 0.3027, 0.7262], ["O", 0.9809, 0.7618, 0.7529], ["O", 0.816, 0.1523, 0.9642], ["Zn", 0.9457, 0.302, 0.9392], ["O", 0.716, 0.2014, 0.7542], ["O", 0.6746, 0.8366, 0.9633], ["O", 0.7433, 0.3942, 0.8103], ["O", 0.3256, 0.1716, 0.963], ["O", 0.8319, 0.8414, 0.6923], ["Ti", 0.6442, 0.5032, 0.8197], ["O", 0.293, 0.5124, 0.8179], ["O", 0.6911, 0.535, 0.9158], ["O", 0.5447, 0.7203, 0.6954], ["O", 0.4228, 0.1307, 0.7515], ["O", 0.6502, 0.4308, 0.7498], ["Zn", 0.8294, 0.5704, 0.7304], ["O", 0.7998, 0.3361, 0.6915], ["Ti", 0.4644, 0.7144, 0.8206], ["O", 0.9659, 0.6739, 0.6961], ["O", 0.2209, 0.5499, 0.7024], ["O", 0.4974, 0.664, 0.9164], ["O", 0.6649, 0.3333, 0.644], ["Zn", 0.5006, 0.1865, 0.9463], ["Zn", 0.5082, 0.4429, 0.7247], ["Ti", 0.3455, 0.5015, 0.9363], ["O", 0.8739, 0.3967, 0.9124], ["Zn", 0.003, 0.8364, 0.6693], ["Ti", 0.5166, 0.0785, 0.88], ["Ti", 0.1467, 0.1693, 0.9332], ["O", 0.5046, 0.0166, 0.9637], ["O", 0.3003, 0.858, 0.905], ["O", 0.4363, 0.7465, 0.8596], ["O", 0.0237, 0.0336, 0.9627], ["Zn", 0.3374, 0.9866, 0.6682], ["O", 0.3187, 0.8529, 0.7033], ["O", 0.1663, 0.9526, 0.8047], ["Zn", 0.3717, 0.4321, 0.7864], ["Zn", 0.1604, 0.6449, 0.9446], ["O", 0.6739, 0.8262, 0.6433], ["O", 0.0537, 0.6445, 0.8077], ["O", 0.5199, 0.516, 0.6447], ["Ti", 0.2014, 0.4031, 0.7322], ["O", 0.5097, 0.0074, 0.644], ["O", 0.8165, 0.1578, 0.644], ["O", 0.5839, 0.4662, 0.8554], ["O", 0.8236, 0.6695, 0.6441], ["Ti", 0.0095, 0.7682, 0.7948], ["Zn", 0.1263, 0.6648, 0.7129], ["Ti", 0.4136, 0.7603, 0.898], ["Zn", 0.1803, 0.5875, 0.7944], ["O", 0.9945, 0.3906, 0.8497], ["O", 0.0372, 0.2237, 0.9144], ["O", 0.4899, 0.5134, 0.9643], ["O", 0.1758, 0.8348, 0.963], ["O", 0.5594, 0.9054, 0.7507], ["O", 0.1592, 0.4713, 0.7624], ["Zn", 0.2417, 0.0946, 0.8421], ["Zn", 0.3889, 0.7469, 0.6811], ["O", 0.3308, 0.3123, 0.7012], ["O", 0.7024, 0.0552, 0.6965], ["O", 0.8397, 0.18, 0.8049], ["O", 0.7226, 0.7543, 0.746], ["O", 0.6809, 0.3518, 0.9631], ["Zn", 0.8489, 0.5107, 0.6677], ["Zn", 0.1502, 0.4803, 0.6633], ["O", 0.9537, 0.4855, 0.7373], ["O", 0.0037, 0.011, 0.6463], ["O", 0.3227, 0.6585, 0.6438], ["O", 0.5486, 0.0942, 0.7997], ["Ti", 0.1539, 0.8699, 0.9224], ["O", 0.8298, 0.6591, 0.9643], ["Zn", 0.6519, 0.9867, 0.9432], ["O", 0.0176, 0.2658, 0.7186], ["Ti", 0.8302, 0.5181, 0.9338], ["O", 0.5586, 0.6149, 0.8045], ["O", 0.9369, 0.9842, 0.7657], ["O", 0.8308, 0.7027, 0.812], ["Ti", 0.6705, 0.0459, 0.784], ["O", 0.9892, 0.4939, 0.9645], ["Ti", 0.8114, 0.2919, 0.8307], ["Zn", 0.1035, 0.1185, 0.7877], ["O", 0.1031, 0.0117, 0.7098], ["O", 0.1511, 0.0291, 0.9089], ["O", 0.1838, 0.3485, 0.9633], ["Ti", 0.6675, 0.6765, 0.671], ["O", 0.4263, 0.5498, 0.7456], ["O", 0.5083, 0.2065, 0.9041], ["O", 0.1669, 0.8501, 0.6451], ["O", 0.14, 0.1785, 0.8286], ["Ti", 0.5565, 0.7415, 0.7358], ["Zn", 0.1349, 0.3456, 0.8359], ["Zn", 0.1759, 0.1815, 0.6706], ["O", 0.9997, 0.5021, 0.6437], ["Ti", 0.5755, 0.2678, 0.7732], ["O", 0.2257, 0.5688, 0.9102], ["Zn", 0.2757, 0.1516, 0.7311], ["Zn", 0.5186, 0.3951, 0.8942], ["O", 0.5699, 0.9551, 0.9033], ["Zn", 0.3483, 0.9476, 0.8106], ["O", 0.3278, 0.654, 0.9643], ["O", 0.0062, 0.6865, 0.9173], ["O", 0.3304, 0.1676, 0.6453], ["O", 0.3709, 0.0332, 0.8521], ["O", 0.6458, 0.8875, 0.8076]]}, "structure_after_r2scan": {"lattice_angstrom": [[9.228, 5.328, 0.0], [-9.228, 5.328, 0.0], [0.0, 0.0, 45.089]], "sites_fractional": [["Si", 0.9989, 0.4993, 0.6076], ["Si", 0.1656, 0.8337, 0.6087], ["Si", 0.9998, 0.001, 0.6092], ["Si", 0.1654, 0.3305, 0.6076], ["Si", 0.3312, 0.665, 0.6081], ["Si", 0.3328, 0.1652, 0.6078], ["Si", 0.5005, 0.5013, 0.6077], ["Si", 0.6661, 0.8303, 0.6074], ["Si", 0.5012, 0.9991, 0.6073], ["Si", 0.6654, 0.3313, 0.6073], ["Si", 0.8304, 0.6655, 0.6072], ["Si", 0.8303, 0.1645, 0.6079], ["C", 0.1656, 0.6672, 0.5942], ["C", 0.3331, 0.9988, 0.5942], ["C", 0.1659, 0.1645, 0.5942], ["C", 0.3323, 0.4986, 0.5941], ["C", 0.4994, 0.8313, 0.5942], ["C", 0.4989, 0.3328, 0.5942], ["C", 0.6659, 0.6656, 0.593], ["C", 0.8333, 0.9991, 0.5944], ["C", 0.6661, 0.1661, 0.5933], ["C", 0.8321, 0.4994, 0.594], ["C", 0.9987, 0.8335, 0.5949], ["C", 0.9987, 0.3318, 0.5942], ["Si", 0.1665, 0.667, 0.5523], ["Si", 0.3332, 0.9996, 0.5522], ["Si", 0.1663, 0.166, 0.5522], ["Si", 0.3332, 0.4997, 0.5522], ["Si", 0.4997, 0.8327, 0.5522], ["Si", 0.4996, 0.3331, 0.5521], ["Si", 0.6664, 0.6664, 0.5516], ["Si", 0.8336, 0.9998, 0.5523], ["Si", 0.6666, 0.1666, 0.5518], ["Si", 0.8331, 0.4999, 0.552], ["Si", 0.9997, 0.8336, 0.5524], ["Si", 0.9996, 0.3329, 0.5522], ["C", 0.1667, 0.5, 0.5381], ["C", 0.3333, 0.8333, 0.5381], ["C", 0.1667, 1.0, 0.5381], ["C", 0.3333, 0.3333, 0.5381], ["C", 0.5, 0.6667, 0.5381], ["C", 0.5, 0.1667, 0.5381], ["C", 0.6667, 0.5, 0.5381], ["C", 0.8333, 0.8333, 0.5381], ["C", 0.6667, 1.0, 0.5381], ["C", 0.8333, 0.3333, 0.5381], ["C", 0.0, 0.6667, 0.5381], ["C", 0.0, 0.1667, 0.5381], ["Si", 0.1667, 0.5, 0.4961], ["Si", 0.3333, 0.8333, 0.4961], ["Si", 0.1667, 1.0, 0.4961], ["Si", 0.3333, 0.3333, 0.4961], ["Si", 0.5, 0.6667, 0.4961], ["Si", 0.5, 0.1667, 0.4961], ["Si", 0.6667, 0.5, 0.4961], ["Si", 0.8333, 0.8333, 0.4961], ["Si", 0.6667, 1.0, 0.4961], ["Si", 0.8333, 0.3333, 0.4961], ["Si", 0.0, 0.6667, 0.4961], ["Si", 0.0, 0.1667, 0.4961], ["C", 0.1667, 0.6667, 0.4821], ["C", 0.3333, 0.0, 0.4821], ["C", 0.1667, 0.1667, 0.4821], ["C", 0.3333, 0.5, 0.4821], ["C", 0.5, 0.8333, 0.4821], ["C", 0.5, 0.3333, 0.4821], ["C", 0.6667, 0.6667, 0.4821], ["C", 0.8333, 0.0, 0.4821], ["C", 0.6667, 0.1667, 0.4821], ["C", 0.8333, 0.5, 0.4821], ["C", 0.0, 0.8333, 0.4821], ["C", 0.0, 0.3333, 0.4821], ["Si", 0.1667, 0.6667, 0.4402], ["Si", 0.3333, 0.0, 0.4402], ["Si", 0.1667, 0.1667, 0.4402], ["Si", 0.3333, 0.5, 0.4402], ["Si", 0.5, 0.8333, 0.4402], ["Si", 0.5, 0.3333, 0.4402], ["Si", 0.6667, 0.6667, 0.4402], ["Si", 0.8333, 0.0, 0.4402], ["Si", 0.6667, 0.1667, 0.4402], ["Si", 0.8333, 0.5, 0.4402], ["Si", 0.0, 0.8333, 0.4402], ["Si", 0.0, 0.3333, 0.4402], ["C", 1.0, 0.5, 0.4264], ["C", 0.1667, 0.8333, 0.4264], ["C", 0.0, 0.0, 0.4264], ["C", 0.1667, 0.3333, 0.4264], ["C", 0.3333, 0.6667, 0.4264], ["C", 0.3333, 0.1667, 0.4264], ["C", 0.5, 0.5, 0.4264], ["C", 0.6667, 0.8333, 0.4264], ["C", 0.5, 1.0, 0.4264], ["C", 0.6667, 0.3333, 0.4264], ["C", 0.8333, 0.6667, 0.4264], ["C", 0.8333, 0.1667, 0.4264], ["Si", 1.0, 0.5, 0.3844], ["Si", 0.1667, 0.8333, 0.3844], ["Si", 0.0, 0.0, 0.3844], ["Si", 0.1667, 0.3333, 0.3844], ["Si", 0.3333, 0.6667, 0.3844], ["Si", 0.3333, 0.1667, 0.3844], ["Si", 0.5, 0.5, 0.3844], ["Si", 0.6667, 0.8333, 0.3844], ["Si", 0.5, 1.0, 0.3844], ["Si", 0.6667, 0.3333, 0.3844], ["Si", 0.8333, 0.6667, 0.3844], ["Si", 0.8333, 0.1667, 0.3844], ["C", 0.1667, 0.6667, 0.3704], ["C", 0.3333, 0.0, 0.3704], ["C", 0.1667, 0.1667, 0.3704], ["C", 0.3333, 0.5, 0.3704], ["C", 0.5, 0.8333, 0.3704], ["C", 0.5, 0.3333, 0.3704], ["C", 0.6667, 0.6667, 0.3704], ["C", 0.8333, 0.0, 0.3704], ["C", 0.6667, 0.1667, 0.3704], ["C", 0.8333, 0.5, 0.3704], ["C", 0.0, 0.8333, 0.3704], ["C", 0.0, 0.3333, 0.3704], ["H", 0.1667, 0.6667, 0.3467], ["H", 0.3333, 0.0, 0.3467], ["H", 0.1667, 0.1667, 0.3467], ["H", 0.3333, 0.5, 0.3467], ["H", 0.5, 0.8333, 0.3467], ["H", 0.5, 0.3333, 0.3467], ["H", 0.6667, 0.6667, 0.3467], ["H", 0.8333, 0.0, 0.3467], ["H", 0.6667, 0.1667, 0.3467], ["H", 0.8333, 0.5, 0.3467], ["H", 0.0, 0.8333, 0.3467], ["H", 0.0, 0.3333, 0.3467], ["Si", 0.9985, 0.499, 0.0012], ["Si", 0.1683, 0.8349, 0.9996], ["Si", 0.0032, 0.0061, 0.9987], ["Si", 0.1695, 0.3356, 0.0005], ["Si", 0.3341, 0.6654, 0.0001], ["Si", 0.3304, 0.1676, 0.9993], ["Si", 0.4988, 0.5006, 0.0009], ["Si", 0.6688, 0.8324, 0.9996], ["Si", 0.4995, 0.002, 0.9999], ["Si", 0.6706, 0.3371, 0.9997], ["Si", 0.8344, 0.6661, 0.0], ["Si", 0.8278, 0.1612, 0.0004], ["C", 0.1672, 0.6673, 0.0136], ["C", 0.3328, 0.0014, 0.0135], ["C", 0.1675, 0.1692, 0.0142], ["C", 0.3335, 0.5006, 0.0149], ["C", 0.5011, 0.8344, 0.013], ["C", 0.5005, 0.3334, 0.0131], ["C", 0.6675, 0.6664, 0.0139], ["C", 0.834, 0.9988, 0.0138], ["C", 0.6659, 0.1681, 0.0142], ["C", 0.8346, 0.5012, 0.0146], ["C", 0.0013, 0.8363, 0.0125], ["C", 0.9988, 0.331, 0.0132], ["Si", 0.1668, 0.667, 0.0557], ["Si", 0.3331, 0.0003, 0.0555], ["Si", 0.1668, 0.167, 0.0558], ["Si", 0.3332, 0.4999, 0.0562], ["Si", 0.5003, 0.8335, 0.0554], ["Si", 0.5, 0.333, 0.0555], ["Si", 0.6669, 0.6667, 0.0558], ["Si", 0.8336, 0.9995, 0.0556], ["Si", 0.6663, 0.167, 0.0558], ["Si", 0.8332, 0.4999, 0.0561], ["Si", 0.0003, 0.8342, 0.0552], ["Si", 0.9996, 0.3324, 0.0557], ["C", 0.1667, 0.5, 0.0697], ["C", 0.3333, 0.8333, 0.0697], ["C", 0.1667, 1.0, 0.0697], ["C", 0.3333, 0.3333, 0.0697], ["C", 0.5, 0.6667, 0.0697], ["C", 0.5, 0.1667, 0.0697], ["C", 0.6667, 0.5, 0.0697], ["C", 0.8333, 0.8333, 0.0697], ["C", 0.6667, 1.0, 0.0697], ["C", 0.8333, 0.3333, 0.0697], ["C", 0.0, 0.6667, 0.0697], ["C", 0.0, 0.1667, 0.0697], ["Si", 0.1667, 0.5, 0.1117], ["Si", 0.3333, 0.8333, 0.1117], ["Si", 0.1667, 1.0, 0.1117], ["Si", 0.3333, 0.3333, 0.1117], ["Si", 0.5, 0.6667, 0.1117], ["Si", 0.5, 0.1667, 0.1117], ["Si", 0.6667, 0.5, 0.1117], ["Si", 0.8333, 0.8333, 0.1117], ["Si", 0.6667, 1.0, 0.1117], ["Si", 0.8333, 0.3333, 0.1117], ["Si", 0.0, 0.6667, 0.1117], ["Si", 0.0, 0.1667, 0.1117], ["C", 0.1667, 0.6667, 0.1257], ["C", 0.3333, 0.0, 0.1257], ["C", 0.1667, 0.1667, 0.1257], ["C", 0.3333, 0.5, 0.1257], ["C", 0.5, 0.8333, 0.1257], ["C", 0.5, 0.3333, 0.1257], ["C", 0.6667, 0.6667, 0.1257], ["C", 0.8333, 0.0, 0.1257], ["C", 0.6667, 0.1667, 0.1257], ["C", 0.8333, 0.5, 0.1257], ["C", 0.0, 0.8333, 0.1257], ["C", 0.0, 0.3333, 0.1257], ["Si", 0.1667, 0.6667, 0.1675], ["Si", 0.3333, 0.0, 0.1675], ["Si", 0.1667, 0.1667, 0.1675], ["Si", 0.3333, 0.5, 0.1675], ["Si", 0.5, 0.8333, 0.1675], ["Si", 0.5, 0.3333, 0.1675], ["Si", 0.6667, 0.6667, 0.1675], ["Si", 0.8333, 0.0, 0.1675], ["Si", 0.6667, 0.1667, 0.1675], ["Si", 0.8333, 0.5, 0.1675], ["Si", 0.0, 0.8333, 0.1675], ["Si", 0.0, 0.3333, 0.1675], ["C", 1.0, 0.5, 0.1814], ["C", 0.1667, 0.8333, 0.1814], ["C", 0.0, 0.0, 0.1814], ["C", 0.1667, 0.3333, 0.1814], ["C", 0.3333, 0.6667, 0.1814], ["C", 0.3333, 0.1667, 0.1814], ["C", 0.5, 0.5, 0.1814], ["C", 0.6667, 0.8333, 0.1814], ["C", 0.5, 1.0, 0.1814], ["C", 0.6667, 0.3333, 0.1814], ["C", 0.8333, 0.6667, 0.1814], ["C", 0.8333, 0.1667, 0.1814], ["Si", 1.0, 0.5, 0.2234], ["Si", 0.1667, 0.8333, 0.2234], ["Si", 0.0, 0.0, 0.2234], ["Si", 0.1667, 0.3333, 0.2234], ["Si", 0.3333, 0.6667, 0.2234], ["Si", 0.3333, 0.1667, 0.2234], ["Si", 0.5, 0.5, 0.2234], ["Si", 0.6667, 0.8333, 0.2234], ["Si", 0.5, 1.0, 0.2234], ["Si", 0.6667, 0.3333, 0.2234], ["Si", 0.8333, 0.6667, 0.2234], ["Si", 0.8333, 0.1667, 0.2234], ["C", 0.1667, 0.6667, 0.2374], ["C", 0.3333, 0.0, 0.2374], ["C", 0.1667, 0.1667, 0.2374], ["C", 0.3333, 0.5, 0.2374], ["C", 0.5, 0.8333, 0.2374], ["C", 0.5, 0.3333, 0.2374], ["C", 0.6667, 0.6667, 0.2374], ["C", 0.8333, 0.0, 0.2374], ["C", 0.6667, 0.1667, 0.2374], ["C", 0.8333, 0.5, 0.2374], ["C", 0.0, 0.8333, 0.2374], ["C", 0.0, 0.3333, 0.2374], ["H", 0.1667, 0.6667, 0.2611], ["H", 0.3333, 0.0, 0.2611], ["H", 0.1667, 0.1667, 0.2611], ["H", 0.3333, 0.5, 0.2611], ["H", 0.5, 0.8333, 0.2611], ["H", 0.5, 0.3333, 0.2611], ["H", 0.6667, 0.6667, 0.2611], ["H", 0.8333, 0.0, 0.2611], ["H", 0.6667, 0.1667, 0.2611], ["H", 0.8333, 0.5, 0.2611], ["H", 0.0, 0.8333, 0.2611], ["H", 0.0, 0.3333, 0.2611], ["O", 0.3525, 0.7421, 0.7993], ["Zn", 0.8159, 0.9892, 0.6694], ["Zn", 0.4893, 0.9915, 0.7247], ["Zn", 0.4963, 0.3217, 0.6677], ["Zn", 0.7516, 0.7747, 0.7892], ["O", 0.6461, 0.5067, 0.6918], ["O", 0.2303, 0.2331, 0.7586], ["O", 0.3334, 0.3436, 0.9154], ["Zn", 0.6679, 0.6646, 0.9418], ["O", 0.4951, 0.1391, 0.6904], ["O", 0.1612, 0.3229, 0.644], ["Ti", 0.935, 0.8549, 0.7315], ["O", 0.4794, 0.3043, 0.7983], ["O", 0.6747, 0.1594, 0.8596], ["Zn", 0.0422, 0.3989, 0.8907], ["Ti", 0.6612, 0.1524, 0.6715], ["Ti", 0.8656, 0.278, 0.7255], ["O", 0.9763, 0.7277, 0.7541], ["O", 0.8119, 0.1452, 0.9642], ["Zn", 0.9524, 0.3025, 0.9429], ["O", 0.7183, 0.1758, 0.7547], ["O", 0.6739, 0.8299, 0.9631], ["O", 0.7372, 0.3627, 0.81], ["O", 0.3225, 0.1679, 0.9628], ["O", 0.8292, 0.8282, 0.6926], ["Ti", 0.6372, 0.47, 0.8193], ["O", 0.2878, 0.4784, 0.8177], ["O", 0.6892, 0.5233, 0.9152], ["O", 0.5419, 0.702, 0.6961], ["O", 0.4225, 0.1014, 0.7505], ["O", 0.6454, 0.3983, 0.7485], ["Zn", 0.8282, 0.5414, 0.7318], ["O", 0.7962, 0.3232, 0.692], ["Ti", 0.4568, 0.6809, 0.8199], ["O", 0.9589, 0.6576, 0.6973], ["O", 0.2159, 0.5285, 0.703], ["O", 0.498, 0.6529, 0.9161], ["O", 0.6653, 0.327, 0.6439], ["Zn", 0.4992, 0.181, 0.9467], ["Zn", 0.5055, 0.4171, 0.7243], ["Ti", 0.345, 0.4933, 0.9369], ["O", 0.8773, 0.3891, 0.9131], ["Zn", 0.0026, 0.8272, 0.67], ["Ti", 0.5102, 0.0575, 0.8807], ["Ti", 0.1473, 0.1632, 0.9334], ["O", 0.5024, 0.0114, 0.9635], ["O", 0.2962, 0.8411, 0.9055], ["O", 0.4329, 0.7243, 0.8586], ["O", 0.0224, 0.0334, 0.9626], ["Zn", 0.3357, 0.9707, 0.6685], ["O", 0.3166, 0.8344, 0.7032], ["O", 0.1628, 0.9165, 0.8045], ["Zn", 0.3625, 0.3971, 0.7856], ["Zn", 0.1602, 0.6373, 0.9427], ["O", 0.6719, 0.8182, 0.6437], ["O", 0.0443, 0.6033, 0.8071], ["O", 0.5173, 0.5113, 0.6441], ["Ti", 0.1954, 0.3712, 0.7308], ["O", 0.5083, 0.0036, 0.6436], ["O", 0.8127, 0.1504, 0.6441], ["O", 0.5769, 0.435, 0.855], ["O", 0.8231, 0.6639, 0.6442], ["Ti", 0.004, 0.7321, 0.7955], ["Zn", 0.1224, 0.6472, 0.7132], ["Ti", 0.4092, 0.7409, 0.8971], ["Zn", 0.1725, 0.5493, 0.7934], ["O", 0.9902, 0.3566, 0.8502], ["O", 0.0409, 0.2279, 0.9139], ["O", 0.4896, 0.5078, 0.9645], ["O", 0.1761, 0.8314, 0.9628], ["O", 0.5603, 0.8803, 0.7501], ["O", 0.1481, 0.4233, 0.763], ["Zn", 0.2393, 0.0638, 0.8404], ["Zn", 0.3846, 0.7236, 0.6822], ["O", 0.3182, 0.2902, 0.7013], ["O", 0.6969, 0.0443, 0.6968], ["O", 0.8331, 0.1478, 0.8062], ["O", 0.7159, 0.7173, 0.7457], ["O", 0.6803, 0.3463, 0.963], ["Zn", 0.8426, 0.4993, 0.6678], ["Zn", 0.1443, 0.4736, 0.6631], ["O", 0.9564, 0.4608, 0.7371], ["O", 0.0031, 0.0079, 0.6467], ["O", 0.3188, 0.6529, 0.6439], ["O", 0.5416, 0.0607, 0.7988], ["Ti", 0.1537, 0.8626, 0.9226], ["O", 0.8279, 0.6526, 0.964], ["Zn", 0.6469, 0.977, 0.9432], ["O", 0.0118, 0.2385, 0.7157], ["Ti", 0.8294, 0.5078, 0.9336], ["O", 0.5513, 0.5813, 0.8038], ["O", 0.9303, 0.9501, 0.7653], ["O", 0.824, 0.6693, 0.8119], ["Ti", 0.6681, 0.0169, 0.784], ["O", 0.9909, 0.4922, 0.9645], ["Ti", 0.8081, 0.2638, 0.8314], ["Zn", 0.1012, 0.0849, 0.7861], ["O", 0.1011, 0.973, 0.7112], ["O", 0.1492, 0.023, 0.9093], ["O", 0.1807, 0.3441, 0.9633], ["Ti", 0.6648, 0.6643, 0.6704], ["O", 0.4189, 0.5195, 0.7451], ["O", 0.5007, 0.1876, 0.9041], ["O", 0.1646, 0.8458, 0.6452], ["O", 0.1375, 0.147, 0.8269], ["Ti", 0.5522, 0.7122, 0.7365], ["Zn", 0.1265, 0.3102, 0.8348], ["Zn", 0.1781, 0.1799, 0.6679], ["O", 0.996, 0.4973, 0.6439], ["Ti", 0.5719, 0.2365, 0.7727], ["O", 0.226, 0.5524, 0.91], ["Zn", 0.2771, 0.1234, 0.7292], ["Zn", 0.5156, 0.3784, 0.8948], ["O", 0.5652, 0.9373, 0.9031], ["Zn", 0.345, 0.912, 0.8109], ["O", 0.3255, 0.6479, 0.9639], ["O", 0.0048, 0.682, 0.918], ["O", 0.3318, 0.1651, 0.6446], ["O", 0.3667, 0.0028, 0.8518], ["O", 0.6383, 0.8531, 0.8065]]}, "definitions": "The barrier for holes is the channel's valence edge less the insulator's, and that for electrons is the insulator's conduction edge less the channel's. By our own rule, the glass's valence edge passes over one filled level for every 20 anions, which in oxides usually puts it 0.2 to 0.7 eV under the highest, and with nitrogen can put it further. Its conduction edge passes over up to as many empty levels that are spread over fewer than ten atoms.", "run_times": ["r²SCAN and HSE06 on the channel's crystal (8 atoms): 8 s on 16 vCPUs (Intel Xeon).", "melt, quench and vibrations of the glass with PET-MAD, 6 runs (120 atoms): 2,623 to 2,769 s each on 4 vCPUs (AMD EPYC).", "r²SCAN relaxation of the glass in the DFT code, 6 runs (120 atoms): 228 to 1,535 s each on 16 vCPUs (AMD EPYC, Intel Xeon).", "levels of the glass in the DFT code, once with HSE06 and twice with dielectric-dependent PBE0, 6 runs (120 atoms): 412 to 1,030 s each on 16 vCPUs (AMD EPYC, Intel Xeon).", "melt and quench of the insulator on the channel with PET-MAD, 10 runs (288 atoms): 1,038 to 1,662 s each on 16 vCPUs (AMD EPYC).", "r²SCAN relaxation of the stack in the DFT code, 10 runs (384 atoms): 211 to 889 s each on 16 vCPUs (AMD EPYC, Intel Xeon)."]}